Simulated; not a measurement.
{"material": "amorphous Co₄₄P₂₅Fe₁₆Ta₁₅", "nominal_atomic_percent": {"Co": 44.0, "Fe": 16.0, "P": 25.0, "Ta": 15.0}, "how_its_cells_were_made": "The learned potential PET-OMat-S 1.0 cooled 4 melts of about 100 atoms (starting temperature 1900 to 2100 K) at 20 to 23 K/ps, with its pressure corrected to DFT's, to 45% of their starting temperature, and then to 300 K in a few ps. VASP, in r²SCAN at one k-point, with collinear spin from a ferromagnetic start, then relaxed each glass's atoms and volume at 0 K. So fast a quench leaves more disorder than a real glass has, and the composition may really crystallise or unmix.", "cell": "Number 4 of 4. One cell's values scatter about the glass's.", "atoms_in_the_cell": {"Co": 44, "Fe": 16, "P": 25, "Ta": 15}, "structure": {"method": "A learned potential's quench, relaxed in r²SCAN by VASP.", "cubic_cell_side_angstrom": 10.637, "positions_angstrom": {"Co": [[2.75, 6.9, 7.65], [0.02, 6.79, 3.08], [5.27, 4.36, 5.58], [7.45, 0.44, 0.44], [9.15, 3.85, 3.89], [4.75, 0.06, 10.51], [2.53, 1.68, 3.6], [8.14, 9.36, 7.47], [8.11, 1.06, 8.71], [0.79, 3.69, 0.09], [9.03, 7.27, 10.33], [5.54, 4.85, 9.59], [2.99, 7.46, 10.21], [6.16, 2.38, 7.14], [9.69, 0.07, 1.52], [3.4, 10.13, 1.98], [2.26, 2.3, 7.26], [5.25, 6.46, 7.55], [6.3, 6.81, 2.59], [4.51, 3.21, 3.33], [4.36, 2.51, 9.31], [5.81, 1.78, 1.86], [7.59, 6.24, 8.43], [6.27, 6.86, 5.19], [1.22, 9.21, 0.53], [3.1, 4.37, 10.42], [7.7, 8.72, 1.45], [6.52, 9.39, 5.27], [10.5, 2.37, 8.37], [5.93, 10.54, 7.44], [1.25, 0.01, 8.63], [2.42, 4.07, 2.31], [8.38, 6.23, 3.68], [6.91, 2.77, 10.48], [8.69, 7.63, 5.79], [2.66, 4.03, 4.92], [0.01, 9.08, 6.92], [4.98, 8.31, 0.96], [8.25, 2.3, 2.04], [5.04, 0.39, 3.84], [4.41, 8.72, 8.54], [9.03, 10.33, 5.4], [1.51, 8.83, 3.11], [2.57, 6.4, 3.43]], "Fe": [[8.13, 3.49, 8.29], [0.38, 0.12, 4.1], [6.73, 2.66, 4.32], [0.74, 1.11, 10.6], [0.73, 7.76, 9.12], [8.62, 2.16, 6.21], [3.64, 0.43, 8.09], [1.22, 4.61, 7.2], [3.96, 6.58, 5.57], [9.27, 2.27, 10.54], [10.35, 5.69, 5.25], [2.22, 8.32, 5.43], [4.14, 9.55, 6.13], [1.81, 0.26, 6.12], [6.9, 6.63, 0.36], [9.45, 8.88, 3.31]], "P": [[0.62, 4.71, 3.37], [6.2, 8.33, 7.08], [7.8, 4.73, 10.22], [9.28, 1.69, 4.07], [6.03, 1.13, 9.17], [2.97, 10.25, 4.26], [9.8, 4.05, 6.86], [6.64, 0.84, 5.6], [2.89, 7.9, 1.72], [2.94, 9.73, 9.98], [2.06, 2.43, 9.37], [6.24, 4.52, 7.57], [7.42, 8.21, 3.77], [1.31, 0.26, 2.01], [9.34, 7.63, 8.13], [4.78, 5.53, 3.81], [9.8, 0.43, 7.41], [1.84, 5.62, 9.13], [5.0, 3.5, 0.69], [0.05, 8.14, 4.92], [2.18, 8.96, 7.55], [5.74, 10.16, 1.71], [1.89, 6.0, 5.77], [10.03, 8.12, 1.34], [5.03, 6.94, 9.74]], "Ta": [[3.66, 4.36, 7.62], [3.05, 1.95, 1.02], [4.6, 8.33, 3.64], [4.3, 5.79, 1.4], [1.19, 6.12, 0.9], [9.55, 9.83, 9.79], [10.01, 5.21, 9.12], [0.22, 2.5, 2.2], [6.8, 9.0, 9.62], [6.82, 4.35, 2.39], [9.34, 5.08, 1.49], [4.12, 1.94, 5.64], [7.81, 4.93, 5.68], [0.68, 2.63, 5.35], [7.6, 0.12, 3.2]]}}, "density": {"method": "The volume that VASP's r²SCAN gave after the learned potential's quench.", "known_error": "Against 31 measured amorphous metals it was 3% high on average, and its root-mean-square error in a change was 9%.", "g_per_cm3": 9.62}}